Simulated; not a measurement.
{"formula": "HfNb2C3", "space_group": "P-3m1", "property": "surface energy and work function", "of": {"face": "(1 0 -1 2)", "termination": "HfNb2C3, with HfNb2C3 at 2.27 Å beneath it as cut"}, "method": {"name": "r²SCAN on a slab", "program": "dft", "known_error": "In our r²SCAN tests, work functions were 0.2 eV too low on average and up to 0.7 (37 faces of 16 crystals), and five elements' mean surface energies within 21% of measurement; compounds' are untested."}, "notes": ["The surface stress is rough: in our test on one face of a metal, it went from 0.8 to 1.9 N/m with the mesh and the thickness.", "The cut breaks 19.5 Nb–Nb (3.12 to 3.21 Å), 13.0 Hf–Nb (3.25 Å), 13.0 Nb–C (2.24 to 2.27 Å), 6.5 Hf–C (2.29 Å) and 6.5 Hf–Hf (3.21 Å) bonds per nm², for the two new faces together.", "The slab is bare and stoichiometric. A learned potential (PET-OMat) chose its cut and starting positions, from which r²SCAN relaxed it. A reconstruction may have been missed, and no other thickness was tried.", "The values leave out spin–orbit coupling."], "values": {"surface_energy_J_per_m2": 1.66, "work_function_eV": 3.5, "tensile_surface_stress_averaged_over_directions_N_per_m": 3.3, "outer_atoms_move_out_from_slab_middle_A": {"Nb": -0.16, "C": 0.02, "Hf": -0.04}}, "structure": {"cell": {"a": 3.206, "c": 7.841}, "sites": [["Hf", "1a", 0, 0, 0], ["Nb", "2d", "1/3", "2/3", 0.3399], ["C", "1b", 0, 0, 0.5], ["C", "2d", "1/3", "2/3", 0.828]], "relaxed_in": "r²SCAN", "starting_structure": "a calculated one from the Open Quantum Materials Database", "slab": {"atoms": 30, "thickness_A": 11.3, "surface_cell": {"a": 3.21, "b": 9.61, "gamma": 90.0}}}, "ground_state": {"method": "r²SCAN", "program": "dft", "energy_above_hull_meV_per_atom": 0, "magnetic_order": "none"}, "run_times": {"this_property": ["The learned potential PET-OMat, first guess at the structure, which DFT may not use (6 atoms): 9 s on 4 vCPUs (AMD EPYC).", "The learned potential PET-OMat, screening and relaxations of candidate slabs, 3 runs (at most 112 atoms): from 38 s (1 face) to 2.4 min (14 faces) on 16 vCPUs (AMD EPYC), summing to 3.7 min.", "r²SCAN relaxation in a fixed cell (30 atoms, 48 k-points, cell with vacuum, 8 steps): 29 s on 16 vCPUs (AMD EPYC).", "r²SCAN single point, 2 runs: 49 s (6 atoms, 2,958 k-points) and 90 s (30 atoms, 102 k-points, cell with vacuum) on 4 vCPUs (Intel Xeon 6975P-C).", "r²SCAN relaxation in a fixed cell, 4 runs (cell with vacuum): from 27 s (24 atoms, 84 k-points, 5 steps) to 2.8 min (60 atoms, 30 k-points, 7 steps) on 16 vCPUs (AMD EPYC), summing to 6.6 min.", "r²SCAN single point, 6 runs: from 29 s (24 atoms, 170 k-points, cell with vacuum) to 2.3 min (60 atoms, 63 k-points, cell with vacuum) on 16 vCPUs (AMD EPYC), summing to 6.2 min.", "r²SCAN single point (6 atoms, 2,975 k-points): 83 s on 4 vCPUs (AMD EPYC).", "Together these used 4.8 vCPU-hours.", "These runs were for 5 cuts of its faces together."]}}